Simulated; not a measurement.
{"formula": "PbTi2O6", "space_group": "C2/m", "property": "point defect", "of": {"defect": "Ti on Pb's site"}, "method": {"name": "DD-RSH-CAM supercell at one k-point, with the atoms held where r²SCAN left them after a search in PBEsol, and corrected for its size", "program": "VASP 6.6.1, with our DFT code for the band gap and the permittivities, and pydefect 0.10.1 for the correction"}, "notes": ["Charges from +4 to −2 were calculated, in a supercell of 72 atoms whose images lie 9.8 Å apart. There, at one mean-value k-point, away from Γ, VASP relaxed 26 defect structures with PBEsol, and then, with r²SCAN, the best at each charge that the defect held. A relaxation stops, often at its first step in the second functional, once it is predicted to gain under 4 meV more in the first or 8 meV in the second, and that gain is counted. One that runs out of steps may have up to 50 meV left. The size correction (after Kumagai and Oba) uses a static permittivity of 19 to 50 by axis.", "Where Ti has a partly filled d or f shell, its levels are less sure, since its structures and spins come from semilocal functionals, and a hybrid too can misplace such a shell.", "Each charge's spin was chosen at a k-point that splits degenerate levels, and in PBEsol unless another came close there, so a higher one may be the true one. An electron that might trap itself beside it wasn't sought. This Ti has no valence electron left to give once the defect's charge is 0, so at +4 the further holes are on the host's atoms. Only the nearest neighbours are listed, so longer bonds may be left out.", "The remaining notes are on the crystal's structure and ground state.", "The gap in r²SCAN is typically 20 to 30% too narrow, by our tests."], "caution": "Some of these results are doubtful; see the notes after them.", "values": {"host_band_gap_eV": 2.83, "stable_charges": null, "transition_levels": [{"charges": "+4/0", "above_valence_band_eV": null, "below_conduction_band_eV": null}, {"charges": "0/-2", "above_valence_band_eV": null, "below_conduction_band_eV": null}]}, "structure": {"cell": {"a": 9.827, "b": 3.657, "c": 6.711, "beta": 115.84}, "sites": [["Pb", "2a", 0, 0, 0], ["Ti", "4i", 0.177, 0, 0.6155], ["O", "4i", 0.0156, 0, 0.6932], ["O", "4i", 0.2899, 0, 0.4145], ["O", "4i", 0.3484, 0, 0.8946]], "relaxed_in": "r²SCAN", "starting_structure": "a calculated one, made by putting other elements into a structure from the Materials Project or the Crystallography Open Database and relaxing it with the learned potential PET-OMat"}, "ground_state": {"method": "r²SCAN", "program": "our DFT code", "energy_above_hull_meV_per_atom": 17, "magnetic_order": "none"}, "notes_on_the_results": {"notes": ["VASP then ran DD-RSH-CAM on seven of the defect's structures and on the perfect cell, with the atoms held. Those are the states that were stable in r²SCAN or might become so, with any other spin that lay lowest in PBEsol but that neither of the two could hold, and the hybrid hasn't tested any other charge. The valence-band top is the perfect cell's highest level, moved by r²SCAN's step from its k-point to the true top, and the gap of 2.8 eV is DD-RSH-CAM's by our DFT code. These values leave out spin–orbit coupling, which widens the ground state's gap by 0.02 eV. DD-RSH-CAM's share of exact exchange falls from 100% at short range to 15% at long range, which is the inverse of the crystal's electronic permittivity, and is half way between at 0.3 Å. Where a band edge is made of d levels whose shell isn't full, DD-RSH-CAM's gap can be far too wide: by 1 to 3 eV in the monoxides from MnO to NiO (Liu et al., 2020, J. Phys.: Condens. Matter 32, 015502). In our tests it is 0.7 eV too wide in TiO₂, whose shell is empty, and in LiCoO₂, whose cobalt has no moment, it is 6.5 eV where HSE06 gives 4.2.", "As the Fermi level rises through the gap, the defect's charge seems to go from +4 to 0, then −2. (+4/0) isn't settled: at a charge of +3, its electron might trap itself in so polar a crystal, and no distortion that would trap it was calculated. Whatever that state's energy, the charges +4 and +2 cross 2.64 eV above the valence-band top and 0.20 eV below the conduction-band bottom. The charge of 0 may not be stable at all, since the state at a charge of +3 may lie lower. (0/−2) isn't settled, and came out 2.17 eV above the valence-band top and 0.66 eV below the conduction-band bottom. It takes more than one electron at once (negative U), and there the charge −1 lies 0.30 eV higher.", "Counting from the valence-band top, the study from r²SCAN's energies, in HSE06's gap of 2.2 eV, has (+4/0) unsettled at 1.21 eV; (0/−2) at 1.85 eV. That puts (0/−2) 0.38 eV below HSE06's conduction-band bottom.", "At a charge of 0, it has 5 O at 1.90 to 2.15 Å, where Pb had 6 O at 2.13 to 2.27 Å (of which 2 O are now 2.69 Å away), and lies 0.6 Å off the site. At a charge of −2, it has 6 O at 1.91 to 2.09 Å, where Pb had 6 O at 2.13 to 2.27 Å. At a charge of +4, it has 5 O at 1.85 to 2.02 Å, where Pb had 6 O at 2.13 to 2.27 Å (of which 2 O are now 3.84 Å away), and lies 0.7 Å off the site, and 2 O atoms have moved 1.2 Å away from the defect's site, and two O have formed a bond of 1.47 Å.", "At a charge of +4, DD-RSH-CAM leaves a force of 1.1 eV/Å, net of any in the perfect cell, on an atom, so that state might gain up to some tenths of an eV by relaxing.", "These further numbers aren't settled. By DD-RSH-CAM's own states, at +4, +3, +2, +1, 0, −1 and −2, (+4/0) lies 0.98 eV below the conduction-band bottom, and (+4/+3) lies 0.93 eV inside the conduction band."], "on_the_method": {"known_error": "This sort of defect wasn't checked systematically, but donors' levels deeper than 0.1 eV were 0.4 eV from measured ones on average, and anion vacancies' 0.2 eV."}}, "run_times": {"this_property": ["Our DFT code, r²SCAN DFPT permittivity and Born charges with their ground state (9 atoms, 144 k-points, further k-points of its own for the field's response): 41 s on 4 vCPUs (Intel Xeon 6975P-C).", "Our DFT code, RPA@r²SCAN dielectric matrix at one q-point with its ground state (9 atoms, 9 k-points, 974 empty bands, 150 eV screening cutoff): 7 s on 16 vCPUs (AMD EPYC).", "Our DFT code, DD-RSH-CAM single point (9 atoms, 144 k-points): 35 s on 16 vCPUs (AMD EPYC).", "Our DFT code, DD-RSH-CAM's screened stand-in single point with band energies (9 atoms, 144 k-points, bands at 1 k-point): 44 s on 16 vCPUs (AMD EPYC).", "Our DFT code, r²SCAN single point (9 atoms, 100 k-points): 9 s on 4 vCPUs (Intel Xeon Platinum 8488C).", "Our DFT code, HSE06 single point with band energies (9 atoms, 144 k-points, bands at 1 k-point): 53 s on 16 vCPUs (AMD EPYC).", "Our DFT code, r²SCAN single point with band energies (9 atoms, 225 k-points, bands at 4 k-points): 12 s on 4 vCPUs (AMD EPYC).", "Our DFT code, r²SCAN DFPT Γ-point phonons, permittivity and Born charges with their ground state (9 atoms, 144 k-points, further k-points of its own for the field's response): 31 s on 16 vCPUs (AMD EPYC).", "pydefect, finite-size charge corrections, 35 runs: 2 to 4 s each on 4 vCPUs, summing to 79 s.", "Its runs, timed or not, include those on the perfect crystal, and the semilocal search for the defect's structures."]}}